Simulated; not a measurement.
{"formula": "C11H8BrN3O", "space_group": "P-1", "property": "refractive index and optical absorption", "method": {"name": "r²SCAN+rVV10 by independent particles, moved to HSE06's gap, without excitons, local fields, phonons or spin–orbit coupling", "program": "dft", "known_error": "In our tests on three crystals of molecules or rare-gas atoms the refractive index was 6 to 9% too high, partly because their relaxed cells are denser than the measured ones."}, "notes": ["Local fields, which are strong in a molecule or a molecular ion, would lower the index most along its bonds, and can halve the birefringence, though they hardly changed a carbonate's.", "The onsets rest on HSE06's gap, which is too narrow in such crystals, and leave out excitons, which lower a real edge and so take back much of that error, or reverse it. In our two tests, that gap lay 0.3 and 0.4 eV above the measured edge of absorption.", "The remaining notes are on the crystal's structure and ground state.", "In a crystal of molecules, the gap in r²SCAN+rVV10 was typically 35 to 45% narrower than by G₀W₀ in our tests."], "values": {"refractive_index_at_long_wavelengths": 1.87, "electronic_permittivity": 3.49, "refractive_index_at_589_nm": 1.94, "refractive_index_at_589_nm_by_polarisation": {"at 21° from a": 1.56, "at 35° from c": 2.05, "at 41° from b": 2.17}, "birefringence_at_long_wavelengths": 0.522, "birefringence_at_589_nm": 0.61, "abbe_number": 15, "onset_of_direct_absorption_at_1_per_μm_eV": 3.43, "onset_above_band_gap_eV": 0.04, "onset_of_direct_absorption_at_10_per_μm_eV": 3.56, "direct_absorption_at_589_nm_per_μm": 0, "efficiency_of_an_ideal_solar_cell_0.5_μm_thick_by_direct_absorption_percent": 1.5}, "structure": {"cell": {"a": 7.086, "b": 7.292, "c": 9.699, "alpha": 92.24, "beta": 95.92, "gamma": 89.86}, "sites": [["C", "2i", 0.0939, 0.0479, 0.3311], ["C", "2i", 0.1022, 0.026, 0.1883], ["C", "2i", 0.2069, 0.3377, 0.3248], ["C", "2i", 0.2147, 0.3154, 0.1825], ["C", "2i", 0.2677, 0.5171, 0.3956], ["C", "2i", 0.2836, 0.6323, 0.7733], ["C", "2i", 0.3028, 0.6608, 0.6331], ["C", "2i", 0.3186, 0.7705, 0.8747], ["C", "2i", 0.3626, 0.8347, 0.5986], ["C", "2i", 0.3741, 0.9428, 0.8375], ["C", "2i", 0.3969, 0.9735, 0.6999], ["H", "2i", 0.0437, 0.9374, 0.3897], ["H", "2i", 0.0581, 0.8984, 0.1332], ["H", "2i", 0.2171, 0.3976, 0.5708], ["H", "2i", 0.2646, 0.4266, 0.1248], ["H", "2i", 0.3012, 0.7435, 0.9818], ["H", "2i", 0.3789, 0.8582, 0.4915], ["H", "2i", 0.3964, 0.0521, 0.9162], ["H", "2i", 0.4414, 0.1076, 0.6714], ["O", "2i", 0.3181, 0.6452, 0.3298], ["N", "2i", 0.1455, 0.2041, 0.3997], ["N", "2i", 0.1615, 0.1597, 0.1134], ["N", "2i", 0.2605, 0.5183, 0.5354], ["Br", "2i", 0.2071, 0.3991, 0.8286]], "relaxed_in": "r²SCAN+rVV10", "starting_structure": "a measured one from the Crystallography Open Database"}, "ground_state": {"method": "r²SCAN+rVV10", "program": "dft", "energy_above_hull_meV_per_atom": 291, "magnetic_order": "none"}, "notes_on_the_results": {"notes": ["Every transition is moved up by 0.76 eV, which makes the least direct gap 3.42 eV, as in HSE06. The band gap in HSE06 is 3.39 eV, and without phonons nothing is absorbed between the two.", "The transition across r²SCAN+rVV10's least direct gap, at Γ, is forbidden or nearly so: its Kane energy 2|p|²/m is under 0.01 eV. The first transition at that point whose mean Kane energy is 1 eV or more lies 1.43 eV higher.", "Some polarisation reaches 1 per μm at 3.42 eV, and at 3.58 eV all of them do, a spread of 0.16 eV. The first polarisation lies at 49° from a and the last at 25° from b, 85° apart.", "Up to 10 eV, the mean ε₂, smoothed by 0.1 eV, has 7 peaks, of which the lowest in energy and the most prominent are 2.1 at 3.7 eV, 2.7 at 4.4 eV, 3.8 at 5.0 eV and 3.8 at 5.9 eV.", "The remaining notes are on the crystal's structure and ground state.", "Its volume ends 5% smaller than in the measured structure from which it began. The calculation leaves out thermal and zero-point expansion."]}, "run_times": {"this_property": ["HSE06 single point with band energies (48 atoms, 24 k-points, bands at 5 k-points): 45 s on 32 vCPUs (Intel Xeon).", "r²SCAN+rVV10 single point with independent-particle optics (48 atoms, 36 k-points, 18-point k-mesh for the optics, 199 bands, k·p interpolation between the k-points): 33 s on 16 vCPUs (AMD EPYC).", "r²SCAN+rVV10 single point with independent-particle optics (48 atoms, 36 k-points, 1 k-point for the optics, 68 empty bands): 37 s on 16 vCPUs (Intel Xeon).", "Together these used 43 vCPU-minutes."]}}